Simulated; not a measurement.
{"formula": "Na8SnSi6O18", "space_group": "R-3m", "property": "orbital make-up of the electronic states", "method": {"name": "r²SCAN, with Löwdin's projections of the states", "program": "our DFT code", "known_error": "In our tests on 61 crystals, our DFT code and VASP agreed within 0.05 eV on a centre and 1 point on a share nine times in ten, but another choice of orbitals often changes a share by 10 to 60% of itself, and typically moves a centre by 0.1 eV, or by 0.3 for an early metal's d and 0.7 for a metal's p."}, "notes": ["Our DFT code projects the states on free atoms' orbitals, made orthogonal by Löwdin's method, and our own script averages over energy, so counts and shares are approximate.", "A shell's centre is the mean energy of the middle 80% of its filled states, over all its element's atoms, and its marks are the means around their 10% and 90% points. Its count includes its share of the bonds, so a formally empty shell has one too.", "What a shell has below the lowest energy that is counted, as in the 2s bands of N, O and F, is left out, so its count can be short.", "Energies are from the valence-band top, and states are counted down to −12 eV, or −17 for Sn 5s. A shell may have gaps between its marks, so its centre is a mean and needn't be a level. Weight in a distant band can pull a mark far out, and the centre too.", "The shares of the highest filled and the lowest empty state are means over any states that are degenerate with them. Those within 0.3 eV can differ, since a flatter band nearby can outweigh that state.", "These states are calculated without spin–orbit coupling, which would split Sn 5p.", "The remaining notes are on the crystal's structure and ground state.", "The gap in r²SCAN is typically 20 to 30% too narrow, by our tests."], "caution": "Some of these results are doubtful; see the notes after them.", "values": {"filled_shells": {"Sn 5s": {"electrons_per_atom": 0.6, "centre_eV": -7.03, "lower_mark_eV": -8.6, "upper_mark_eV": -4.6}, "Sn 5p": {"electrons_per_atom": 0.9, "centre_eV": -4.36, "lower_mark_eV": -6.2, "upper_mark_eV": -2.4}, "Si 3p": {"electrons_per_atom": 0.9, "centre_eV": -4.1, "lower_mark_eV": -7.2, "upper_mark_eV": -1.2}, "O 2p": {"electrons_per_atom": 5.2, "centre_eV": -2.24, "lower_mark_eV": -5.9, "upper_mark_eV": -0.3}}, "shares_within_0.3_eV_of_the_valence_band_top_percent": {"O 2p": 97, "Si 3p": 1, "the rest": 2}, "shares_within_0.3_eV_of_the_conduction_band_bottom_percent": {"Sn 5s": 17, "O 2p": 9, "Si 3p": 1, "the rest": 73}, "shares_of_the_highest_filled_state_percent": {"O 2p": 98, "Si 3p": 1, "the rest": 1}, "shares_of_the_lowest_empty_state_percent": {"Sn 5s": 15, "O 2p": 6, "Si 3p": 1, "the rest": 79}}, "structure": {"cell": {"a": 10.195, "c": 13.205}, "sites": [["Na", "6c", 0, 0, 0.2433], ["Na", "9d", 0.5, 0, 0.5], ["Na", "9e", 0.5, 0, 0], ["Sn", "3a", 0, 0, 0], ["Si", "18h", 0.1522, 0.8478, 0.5692], ["O", "18g", 0.2578, 0, 0.5], ["O", "18h", 0.0894, 0.9106, 0.099], ["O", "18h", 0.1125, 0.8875, 0.6761]], "relaxed_in": "r²SCAN", "starting_structure": "a calculated one from the Materials Project"}, "ground_state": {"method": "r²SCAN", "program": "our DFT code", "energy_above_hull_meV_per_atom": 0, "magnetic_order": "none"}, "notes_on_the_results": {"notes": ["The rest of the states lies in shells that aren't named, such as most elements' outer s, or in no orbital, as between the atoms. At the conduction-band bottom it is so large that the named shells are a poor description. Most metals' empty p shells aren't projected on, so their neighbours' counts and shares take in part of that weight."]}, "run_times": {"this_property": ["Our DFT code, r²SCAN single point with density of states (33 atoms, 4×4×4 k-mesh, 8×8×8 k-mesh for the density of states): 27 s on 16 vCPUs (AMD EPYC)."]}}